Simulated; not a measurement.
{"material": "amorphous SiO₂/largely crystalline HfO₂ with an oxide layer of 75% La and 25% Dy", "family": "dipole layers between amorphous silica and largely crystalline hafnia", "design": {"dopant": "La", "codopant": "Dy", "share": 25}, "added_cations_1e14_per_cm2": {"Dy": 1.81, "La": 5.44}, "method": "Learned potentials made this structure. NEP89 quenched the two films, and PET-MAD relaxed them, and then, with every mass set to 25 u, melted the middle of the stack at 5000 K, held it at 3200 K for 4.5 ps, cooled it to 1400 K in 9 ps and then to 100 K, and relaxed it. r²SCAN in our DFT code at 500 eV (PAW, Γ point, dipole correction) then relaxed it for up to 12 steps, towards 0.12 eV/Å. Atoms tagged 0 stayed where the potentials put them, and those tagged 2 moved as one body. The undoped stacks' and crystalline oxides' values were calculated beforehand in our DFT code, with the same PAW files. A threshold shift is the vacuum step of a blank, which is the same stack with a layer of HfO₂, less this stack's. The learned potential is poor for open 4f shells, so it melted Y in place of Dy, and only the DFT relaxation tells the two apart. There Dy is trivalent, with its 4f electrons held in the core, so their levels are left out of the gap.", "check_against_measurements": "This method missed its check: for six elements, differences between mean shifts were 0.32 V off, where 0.25 was allowed and predicting no change gives 0.44. That supports a large change's direction, and not its size. The other quantities are unchecked. Measured with Dy alone, in other stacks: about −0.25 V from a 1 nm cap, of which an unknown share reached the interface (Van Elshocht et al., Journal of Vacuum Science and Technology B 27, 209, 2009).", "limits": "There is no silicon channel, gate metal or fixed charge, and the layer was put at the interface by hand. The potentials have no explicit long-range electrostatics. PET-MAD's energies favour large dipoles more than r²SCAN's do, so it probably exaggerates differences between layers. The slab's free faces can set its gap. The melt's height is fixed by an assumed volume for each oxide, which the added thickness mostly repeats.", "note": "This is one small glass. Its step scatters from glass to glass by 0.6 to 1.2 V, depending on the layer, so only the mean of many is a prediction. A state's shares are as our DFT code divides it among the atoms, and another division would give other shares.", "caution": "Some of these results are doubtful; see the notes after them.", "zero_of_the_shifts": "The blank only adds HfO₂ to HfO₂, which should shift nothing, yet its vacuum step lies 0.26 ± 0.05 V from that of the stack with no layer, for an unknown cause. So the zero of these shifts is unsure by about that much, and those from the blank were mostly more negative than the measured ones.", "threshold_shift_of_all_cells_V": {"mean": -0.62, "standard_error": 0.06, "cells": 127, "mean_from_the_stack_with_no_layer": -0.359}, "r2SCAN": {"vacuum_step_hafnia_less_silica_eV": -1.388, "slab_gap_eV": 3.799, "highest_filled_state_shares": {"O": 0.94, "Si": 0.01, "Hf": 0.03, "La": 0.02, "Dy": 0.0}, "lowest_empty_state_shares": {"O": 0.44, "Si": 0.0, "Hf": 0.54, "La": 0.02, "Dy": 0.0}, "threshold_shift_V": 0.333, "largest_force_left_eV_per_angstrom": 0.359, "dopants": {"Dy": {"effective_coordination_number": 5.41, "oxygen_bond_angstrom": 2.269, "share_of_its_oxygens_on_Si": 0.44, "share_of_its_oxygens_on_Hf": 0.44}, "La": {"effective_coordination_number": 5.58, "oxygen_bond_angstrom": 2.421, "share_of_its_oxygens_on_Si": 0.42, "share_of_its_oxygens_on_Hf": 0.54}}, "Si_O_Si_bridges": 42, "oxygens_on_one_Si": 12, "O_O_bonds": 0}, "structure_from_the_learned_potentials": {"cell_angstrom": [10.5, 10.5, 29.0], "elements": "O Si O O O Si Si Si Si O O Si O O Si O O Si O O O Si O O O O O Si Si Si O O O O O Si O Si O Si O O O Si Si O O O Si Si O O Si O Si O O O O O O Si O O Si O O O O O O Si Hf O O Hf O Hf O Hf O O Hf O Hf O O O O O Hf Hf Hf O O Hf O O O Hf O Hf O Hf O O O O Hf Hf Hf Hf O Hf O O O Hf O O O O O Hf O Hf O O O O Hf O O O O Hf O O O O O Hf O O O O O La Dy La O O O La Dy La O La O O La O O O", "tags": "00010110100001111010110111100011010001011100000110011110100001100101011122221121112222111111222122112222111122111222211221212211111221112122221111111111111111111111", "positions_angstrom": [[9.705, 2.914, 5.138], [5.353, 4.503, 6.549], [2.316, 9.972, 5.663], [6.026, 5.619, 10.477], [0.91, 6.389, 7.479], [9.177, 10.13, 10.801], [5.624, 9.119, 10.835], [0.956, 6.766, 5.88], [1.855, 6.651, 11.679], [6.154, 0.969, 7.745], [7.594, 1.298, 5.576], [10.492, 2.656, 8.289], [0.578, 3.699, 7.193], [8.689, 9.091, 9.608], [3.977, 3.729, 9.122], [1.412, 6.69, 10.083], [2.529, 10.118, 9.939], [9.18, 1.547, 5.915], [5.464, 0.046, 10.101], [6.654, 5.392, 6.17], [5.512, 5.335, 12.926], [2.87, 9.426, 11.386], [1.204, 1.643, 8.666], [3.003, 10.318, 12.701], [8.533, 1.155, 10.814], [4.29, 3.862, 10.735], [10.038, 2.927, 12.243], [7.882, 5.614, 7.175], [3.874, 9.891, 6.2], [2.011, 6.292, 8.664], [1.779, 8.297, 11.912], [8.352, 6.414, 10.235], [5.508, 2.968, 6.032], [3.402, 6.086, 11.741], [10.183, 0.298, 5.565], [0.75, 9.684, 6.128], [4.953, 0.424, 5.497], [7.882, 7.732, 9.32], [9.308, 1.839, 7.513], [4.784, 5.199, 11.497], [0.189, 10.428, 10.34], [2.601, 4.657, 8.903], [0.666, 5.363, 5.056], [6.073, 1.426, 6.179], [3.725, 6.947, 6.362], [9.153, 5.271, 6.331], [5.13, 4.514, 8.17], [0.957, 6.029, 12.822], [9.081, 2.699, 10.967], [10.303, 4.247, 5.872], [4.221, 5.457, 5.904], [9.927, 3.218, 9.672], [1.21, 0.078, 9.095], [3.39, 8.457, 15.371], [7.45, 5.003, 9.971], [3.804, 10.355, 7.764], [7.852, 3.795, 10.967], [2.442, 7.147, 5.426], [4.506, 8.368, 6.125], [0.769, 9.697, 7.762], [0.193, 8.203, 5.663], [2.052, 7.944, 16.164], [6.288, 9.26, 12.28], [7.91, 7.113, 7.826], [4.909, 0.551, 8.714], [6.392, 8.123, 9.814], [7.689, 4.542, 8.396], [4.153, 2.104, 8.906], [3.37, 6.848, 7.958], [4.152, 8.508, 11.012], [9.191, 9.357, 12.211], [9.962, 2.469, 13.828], [0.862, 6.449, 23.505], [0.854, 2.446, 21.937], [0.862, 4.972, 22.121], [4.36, 1.195, 23.517], [7.618, 8.526, 18.041], [2.674, 10.272, 18.449], [2.612, 5.298, 23.937], [1.006, 2.337, 19.792], [2.567, 3.401, 16.154], [6.02, 5.423, 16.395], [6.11, 3.858, 22.411], [6.112, 0.046, 23.944], [0.859, 1.192, 23.517], [7.858, 10.225, 22.123], [7.881, 0.814, 18.472], [0.563, 3.475, 18.061], [2.49, 8.99, 20.205], [4.389, 0.932, 18.132], [0.835, 2.007, 16.399], [4.407, 2.206, 19.831], [7.861, 6.448, 23.508], [4.357, 7.695, 21.93], [0.86, 10.227, 22.116], [9.522, 4.962, 18.518], [2.609, 2.488, 23.892], [7.856, 2.448, 21.932], [9.646, 6.311, 20.127], [6.248, 10.034, 18.393], [6.113, 7.738, 23.885], [7.86, 1.196, 23.516], [4.361, 10.223, 22.128], [2.61, 3.856, 22.416], [2.586, 3.591, 20.158], [2.532, 6.483, 19.996], [0.945, 0.96, 18.346], [7.62, 6.02, 18.76], [6.11, 9.11, 22.413], [9.61, 9.112, 22.402], [6.134, 4.759, 18.292], [3.991, 2.096, 16.444], [9.585, 3.258, 20.199], [4.361, 6.442, 23.512], [2.604, 7.741, 23.882], [9.603, 2.492, 23.893], [7.856, 7.698, 21.922], [0.846, 7.527, 19.733], [4.391, 8.971, 18.344], [9.612, 5.303, 23.935], [4.36, 4.972, 22.122], [6.006, 1.016, 20.082], [9.611, 7.743, 23.872], [4.191, 7.686, 19.848], [4.357, 2.444, 21.932], [2.609, 9.109, 22.408], [6.282, 10.271, 16.404], [7.798, 3.465, 18.136], [2.518, 0.687, 16.36], [0.633, 6.175, 18.233], [8.085, 7.705, 19.839], [9.612, 0.048, 23.933], [6.111, 5.296, 23.936], [4.599, 3.374, 18.031], [6.173, 8.63, 20.256], [7.702, 2.244, 19.789], [2.606, 0.046, 23.936], [9.724, 1.003, 16.282], [7.86, 4.975, 22.12], [0.863, 7.697, 21.919], [6.107, 2.489, 23.886], [9.609, 3.86, 22.416], [6.101, 3.635, 20.218], [9.69, 8.884, 20.226], [1.783, 8.504, 17.696], [4.782, 6.096, 18.841], [8.496, 1.853, 13.997], [0.618, 9.76, 13.64], [7.606, 7.061, 16.321], [5.017, 9.936, 14.419], [0.712, 8.173, 15.278], [5.218, 1.793, 15.005], [2.262, 6.3, 16.045], [4.457, 6.145, 14.829], [0.122, 5.84, 14.937], [7.681, 1.758, 16.114], [9.175, 5.576, 16.661], [2.592, 5.007, 18.106], [10.318, 3.601, 14.967], [2.726, 1.087, 20.073], [7.527, 7.279, 12.749], [0.725, 1.459, 14.162], [6.119, 7.691, 14.644], [8.809, 6.967, 14.419]]}, "structure_after_r2SCAN": {"cell_angstrom": [10.5, 10.5, 29.0], "elements": "O Si O O O Si Si Si Si O O Si O O Si O O Si O O O Si O O O O O Si Si Si O O O O O Si O Si O Si O O O Si Si O O O Si Si O O Si O Si O O O O O O Si O O Si O O O O O O Si Hf O O Hf O Hf O Hf O O Hf O Hf O O O O O Hf Hf Hf O O Hf O O O Hf O Hf O Hf O O O O Hf Hf Hf Hf O Hf O O O Hf O O O O O Hf O Hf O O O O Hf O O O O Hf O O O O O Hf O O O O O La Dy La O O O La Dy La O La O O La O O O", "tags": "00010110100001111010110111100011010001011100000110011110100001100101011122221121112222111111222122112222111122111222211221212211111221112122221111111111111111111111", "positions_angstrom": [[9.705, 2.914, 5.138], [5.353, 4.503, 6.549], [2.316, 9.972, 5.663], [5.99, 5.622, 10.462], [0.91, 6.389, 7.479], [9.043, 10.149, 10.72], [5.488, 8.996, 10.724], [0.956, 6.766, 5.88], [1.884, 6.64, 11.703], [6.154, 0.969, 7.745], [7.594, 1.298, 5.576], [10.492, 2.656, 8.289], [0.578, 3.699, 7.193], [8.529, 9.174, 9.492], [3.952, 3.715, 9.087], [1.474, 6.702, 10.1], [2.423, 10.124, 9.999], [9.18, 1.547, 5.915], [5.42, -0.017, 10.092], [6.654, 5.392, 6.17], [5.559, 5.084, 12.868], [2.836, 9.373, 11.396], [1.204, 1.643, 8.666], [3.294, 10.233, 12.632], [8.446, 1.194, 10.784], [4.243, 3.832, 10.698], [9.982, 2.973, 12.216], [7.882, 5.614, 7.175], [3.874, 9.891, 6.2], [2.011, 6.292, 8.664], [1.758, 8.273, 12.018], [8.304, 6.452, 10.207], [5.508, 2.968, 6.032], [3.45, 6.073, 11.833], [10.183, 0.298, 5.565], [0.75, 9.684, 6.128], [4.953, 0.424, 5.497], [7.805, 7.762, 9.278], [9.308, 1.839, 7.513], [4.772, 5.128, 11.477], [0.059, 10.434, 10.286], [2.584, 4.648, 8.869], [0.666, 5.363, 5.056], [6.073, 1.426, 6.179], [3.725, 6.947, 6.362], [9.153, 5.271, 6.331], [5.13, 4.514, 8.17], [0.975, 5.873, 12.74], [9.034, 2.717, 10.928], [10.303, 4.247, 5.872], [4.221, 5.457, 5.904], [9.91, 3.229, 9.658], [1.153, 0.08, 9.109], [3.449, 8.163, 15.249], [7.419, 5.026, 9.949], [3.804, 10.355, 7.764], [7.83, 3.836, 10.957], [2.442, 7.147, 5.426], [4.506, 8.368, 6.125], [0.769, 9.697, 7.762], [0.193, 8.203, 5.663], [2.097, 7.662, 15.992], [6.148, 9.041, 12.176], [7.91, 7.113, 7.826], [4.909, 0.551, 8.714], [6.278, 8.061, 9.67], [7.689, 4.542, 8.396], [4.148, 2.095, 8.881], [3.37, 6.848, 7.958], [4.009, 8.406, 10.812], [8.988, 9.252, 12.059], [10.133, 2.245, 13.665], [0.992, 6.138, 23.286], [0.984, 2.136, 21.717], [0.992, 4.661, 21.902], [4.49, 0.884, 23.298], [7.774, 8.236, 17.89], [2.84, 9.985, 18.222], [2.741, 4.988, 23.718], [1.137, 2.05, 19.57], [2.68, 3.117, 15.94], [6.145, 5.177, 16.197], [6.239, 3.547, 22.192], [6.242, -0.264, 23.724], [0.988, 0.881, 23.297], [7.988, 9.915, 21.903], [8.051, 0.544, 18.24], [0.663, 3.179, 17.844], [2.64, 8.705, 19.987], [4.581, 0.646, 17.911], [1.018, 1.708, 16.181], [4.557, 1.904, 19.621], [7.99, 6.137, 23.288], [4.486, 7.385, 21.71], [0.99, 9.916, 21.896], [9.628, 4.691, 18.294], [2.738, 2.178, 23.672], [7.985, 2.138, 21.712], [9.793, 6.006, 19.916], [6.407, 9.747, 18.214], [6.242, 7.427, 23.665], [7.989, 0.886, 23.296], [4.491, 9.912, 21.909], [2.74, 3.546, 22.196], [2.706, 3.288, 19.946], [2.65, 6.202, 19.777], [1.116, 0.693, 18.103], [7.708, 5.686, 18.661], [6.24, 8.799, 22.193], [9.739, 8.802, 22.182], [6.258, 4.476, 18.051], [4.158, 1.86, 16.266], [9.707, 2.973, 19.985], [4.49, 6.132, 23.293], [2.734, 7.43, 23.663], [9.732, 2.182, 23.674], [7.986, 7.387, 21.703], [0.975, 7.25, 19.501], [4.544, 8.682, 18.119], [9.741, 4.992, 23.716], [4.489, 4.661, 21.902], [6.167, 0.719, 19.871], [9.74, 7.433, 23.653], [4.326, 7.39, 19.624], [4.486, 2.134, 21.713], [2.738, 8.798, 22.188], [6.545, 9.936, 16.22], [7.913, 3.16, 17.869], [2.731, 0.419, 16.14], [0.736, 5.896, 18.002], [8.22, 7.382, 19.654], [9.741, -0.262, 23.714], [6.24, 4.986, 23.716], [4.691, 3.111, 17.85], [6.295, 8.334, 20.046], [7.838, 1.979, 19.559], [2.735, -0.264, 23.717], [10.074, 0.399, 15.932], [7.989, 4.665, 21.9], [0.992, 7.387, 21.699], [6.237, 2.178, 23.667], [9.738, 3.549, 22.197], [6.23, 3.335, 19.995], [9.822, 8.575, 20.025], [1.887, 8.224, 17.533], [4.887, 5.812, 18.594], [8.883, 1.214, 13.743], [0.074, 9.681, 13.836], [7.635, 6.893, 16.132], [4.987, 9.702, 14.276], [0.734, 7.9, 15.171], [5.502, 1.58, 14.946], [2.279, 6.016, 15.848], [4.483, 5.898, 14.707], [0.133, 5.648, 14.798], [7.914, 1.339, 15.901], [9.194, 5.388, 16.492], [2.695, 4.716, 17.917], [10.225, 3.259, 14.952], [2.873, 0.79, 19.836], [7.509, 7.162, 12.633], [0.993, 1.369, 13.916], [6.139, 7.476, 14.511], [8.887, 6.911, 14.289]]}, "notes_on_the_results": {"known_limit": "Where our DFT code holds a lanthanide's 4f shell in the core, it uses pslibrary's PAW files with an added f projector. That projector was set by agreement with VASP, so a repeat in VASP isn't wholly independent. "}, "run_times": ["melt and quench of 2 cells with the learned potential PET-MAD, 64 runs (164 atoms): 2,838 to 6,521 s each on 4 vCPUs (AMD EPYC, Intel Xeon).", "r²SCAN relaxation in our DFT code, 127 runs (164 atoms): 148 to 838 s each on 16 vCPUs (AMD EPYC, Intel Xeon).", "HSE06 single point in our DFT code, 4 runs (164 atoms): 502 to 893 s each on 16 vCPUs (AMD EPYC, Intel Xeon)."]}